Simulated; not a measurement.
{"formula": "As4S4", "space_group": "C2/c", "property": "orbital make-up of the electronic states", "method": {"name": "r²SCAN+rVV10, with Löwdin's projections of the states", "program": "our DFT code", "known_error": "In our tests on 61 crystals, our DFT code and VASP agreed within 0.05 eV on a centre and 1 point on a share nine times in ten, but another choice of orbitals often changes a share by 10 to 60% of itself, and typically moves a centre by 0.1 eV, or by 0.3 for an early metal's d and 0.7 for a metal's p."}, "notes": ["Our DFT code projects the states on free atoms' orbitals, made orthogonal by Löwdin's method, and our own script averages over energy, so counts and shares are approximate.", "A shell's centre is the mean energy of the middle 80% of its filled states, over all its element's atoms, and its marks are the means around their 10% and 90% points. Its count includes its share of the bonds, so a formally empty shell has one too.", "Energies are from the valence-band top, and states are counted down to −17 eV. A shell may have gaps between its marks, so its centre is a mean and needn't be a level. Weight in a distant band can pull a mark far out, and the centre too.", "The shares of the highest filled and the lowest empty state are means over any states that are degenerate with them. Those within 0.3 eV can differ, since a flatter band nearby can outweigh that state.", "The rest of the states lies in shells that aren't named, such as most elements' outer s, or in no orbital, as between the atoms."], "caution": "The crystal's structure or ground state is in some doubt; see the notes after the results.", "values": {"filled_shells": {"As 4s": {"electrons_per_atom": 1.8, "centre_eV": -10.26, "lower_mark_eV": -15.1, "upper_mark_eV": -3.4}, "As 4p": {"electrons_per_atom": 3.0, "centre_eV": null, "lower_mark_eV": null, "upper_mark_eV": -0.8}, "S 3p": {"electrons_per_atom": 4.4, "centre_eV": -2.96, "lower_mark_eV": -7.3, "upper_mark_eV": -0.8}}, "shares_within_0.3_eV_of_the_valence_band_top_percent": {"As 4p": 69, "S 3p": 26, "As 4s": 3, "the rest": 1}, "shares_within_0.3_eV_of_the_conduction_band_bottom_percent": {"As 4p": 54, "S 3p": 28, "As 4s": 7, "the rest": 11}, "shares_of_the_highest_filled_state_percent": {"As 4p": 76, "S 3p": 20, "As 4s": 4, "the rest": 1}, "shares_of_the_lowest_empty_state_percent": {"As 4p": 57, "S 3p": 27, "As 4s": 8, "the rest": 9}}, "structure": {"cell": {"a": 9.956, "b": 9.287, "c": 8.893, "beta": 102.72}, "sites": [["As", "8f", 0.0027, 0.2048, 0.4462], ["As", "8f", 0.1622, 0.4038, 0.3735], ["S", "4e", 0, 0.0528, 0.25], ["S", "4e", 0, 0.5564, 0.25], ["S", "8f", 0.2015, 0.3047, 0.1587]], "relaxed_in": "r²SCAN+rVV10", "starting_structure": "a measured one from the Crystallography Open Database"}, "ground_state": {"method": "r²SCAN+rVV10", "program": "our DFT code", "energy_above_hull_meV_per_atom": 0, "magnetic_order": "none"}, "notes_on_the_results": {"notes": ["Part of As 4p lies far down, among the s bands, which pull its lower mark down to −10.9 eV, and can pull its centre too, which comes out at −3.73 eV, so neither is given as a value.", "The remaining notes are on the crystal's structure and ground state.", "In our tests on crystals of molecules, so narrow a gap in r²SCAN+rVV10 was typically 25 to 40% narrower than HSE06's, which may itself be too narrow."]}, "run_times": {"this_property": ["Our DFT code, r²SCAN+rVV10 single point with density of states (16 atoms, 48 k-points, 567-point k-mesh for the density of states): 38 s on 16 vCPUs (AMD EPYC)."]}}